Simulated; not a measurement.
{"material": "AlN with Si on 6.25% of the cation sites and compensating vacancies on 2.08% of the cation sites, as a (0001) film at +1% biaxial strain", "wanted": "its permittivity, stiffness and piezoelectric constants", "series": ["AlN with 3 X on cation sites and 1 cation vacancy, in a cell of 48 formula units, as a film at +1% strain: the element X changes", "AlN with 3 Si on cation sites and 1 cation vacancy, in a cell of 48 formula units, as a film: the strain changes"], "method": "Plane-wave PAW DFT in our DFT code, at 0 K, in a neutral periodic cell of 48 formula units, Al44Si3N48, with a smooth cutoff centred at 570 eV (510 in HSE06). Structures were searched with the learned potential PET-MAD, and relaxed on the forces of r²SCAN+rVV10. The cations are in one fixed quasi-random arrangement. Vacancies and guest anions are on the lowest sites that a search of the stress-free phase found. The film is a bulk cell with no surfaces, whose plane is held at this strain from the same composition's stress-free wurtzite phase (positive is tensile). Its height is free. Values in r²SCAN, PBEsol and LDA are each relaxed again in that functional, on its own lattice. Gaps are between the last filled and the first empty level on four k-points that include Γ, after a search for lower electronic states, and HSE06's are on the r²SCAN+rVV10 structures. Optical permittivities and Born charges are by perturbation theory, on k-points that our DFT code refines. The ions' harmonic response, the stiffness and the Berry phases are by finite differences on the k-point (¼, ¼, ¼).", "definitions": "Permittivities are relative and at fixed strain, stiffnesses are at fixed field, and piezoelectric constants are the proper ones. All are those of one domain, with no part from moving walls, hopping defects or a change of phase. Axis 3 is c, from a cation to the anion that it bonds along c, and the tensors are averaged about it. d33f = e33/C33 and e31f = e31 − e33·C13/C33 are a clamped film's, kt² = e33²/(e33² + ε₀·ε33·C33), and the sound speed is the longitudinal one at open circuit. Stiffnesses are the slopes of the stress in the strained state, and C13 is that of σ3. The effective polar frequency is that at which one vibration with all the Born charges' strength would give the ions' part of the permittivity. The shifts are means along axis 3, for a field or a strain along it, and linearity is tested only there. Coordinations are Hoppe's effective ones.", "known_errors": ["Mean errors of r²SCAN+rVV10 against measurements at room temperature, with marks that were set beforehand: undoped wurtzites' stiffness, 5% on 15 values (mark 10%); undoped wurtzites' piezoelectric constants, 17% on 6 values (mark 20%); undoped wurtzites' static permittivity, 8% on 5 values (mark 15%); AlScN's stiffness, 5% on 14 values (mark 10%) and 8% on 6 changes with doping (mark 50%); AlScN's piezoelectric constants e, 10% on 11 values (mark 20%) and 22% on 2 changes with doping (mark 50%); AlScN's piezoelectric constants d, 13% on 7 values (mark 30%); d33 in wurtzite alloys other than AlScN, 57% on 4 values (mark 30%), which misses; their gain in d33, 37% on 6 changes with doping (mark 50%); AlN alloys' coupling, 36% on 7 values (mark 30%) and 65% on 2 changes with doping (mark 50%), which misses; AlN alloys' sound speed, 6% on 5 values (mark 7%) and 20% on 3 changes with doping (mark 50%); AlN alloys' static permittivity, 19% on 8 values (mark 20%); wurtzites' optical permittivity, 12% on 11 values (mark 10%) and 37% on 5 changes with doping (mark 50%), which misses.", "For AlN and its alloys alone, the sizes were off by these amounts: static permittivity −35 to +15% (9 values); constants e −13 to +24% (14 values); constants d −22 to +28% (9 values); coupling −4 to +94% (7 values); stiffness −16 to +14% (19 values); optical permittivity −6 to −3% (3 values).", "Most alloys' measured values are films' or resonators', and laboratories differ by up to about half, so that error may not all be the method's. Strained films, GaN's piezoelectric constants and hosts other than AlN, GaN and ZnO weren't checked against measurements.", "Against denser k-meshes, in three alloys, the semilocal permittivities, stiffnesses and e33 moved by 0.2% at most, and the shears' e by under 2%.", "In 8 polar cells VASP, along our DFT code's patterns of shifts, differed on average by 12.6% in the ions' part of ε33, 1.2% in e33 and 0.3% in C33.", "In 12 nitride alloys, the standard deviation between two or three quasi-random arrangements was 0 to 8% in e33, 1 to 12% in d33f and 0 to 5% in ε33."], "phases": {"wurtzite": {"static_permittivity_33": {"r²SCAN+rVV10": 9.51, "r²SCAN": 9.52, "PBEsol": 10.23, "LDA": 9.98}, "static_permittivity_11": {"r²SCAN+rVV10": 8.09, "r²SCAN": 8.11, "PBEsol": 8.61, "LDA": 8.41}, "optical_permittivity_33": {"r²SCAN+rVV10": 4.39, "r²SCAN": 4.38, "PBEsol": 4.79, "LDA": 4.69}, "optical_permittivity_11": {"r²SCAN+rVV10": 4.23, "r²SCAN": 4.22, "PBEsol": 4.59, "LDA": 4.5}, "e33_C_per_m2": {"r²SCAN+rVV10": 1.7, "r²SCAN": 1.65, "PBEsol": 1.8, "LDA": 1.86}, "e31_C_per_m2": {"r²SCAN+rVV10": -0.52, "r²SCAN": -0.5, "PBEsol": -0.57, "LDA": -0.59}, "e15_C_per_m2": {"r²SCAN+rVV10": -0.25, "r²SCAN": -0.24, "PBEsol": -0.28, "LDA": -0.3}, "d33f_pm_per_V": {"r²SCAN+rVV10": 4.93, "r²SCAN": 4.77, "PBEsol": 5.71, "LDA": 5.67}, "e31f_C_per_m2": {"r²SCAN+rVV10": -1.03, "r²SCAN": -0.98, "PBEsol": -1.15, "LDA": -1.2}, "thickness_coupling_kt2_percent": {"r²SCAN+rVV10": 9.1, "r²SCAN": 8.5, "PBEsol": 10.2, "LDA": 10.7}, "C33_GPa": {"r²SCAN+rVV10": 345, "r²SCAN": 346, "PBEsol": 315, "LDA": 329}, "C11_GPa": {"r²SCAN+rVV10": 378, "r²SCAN": 377, "PBEsol": 350, "LDA": 367}, "C12_GPa": {"r²SCAN+rVV10": 121, "r²SCAN": 118, "PBEsol": 118, "LDA": 125}, "C13_GPa": {"r²SCAN+rVV10": 103, "r²SCAN": 100, "PBEsol": 102, "LDA": 107}, "C44_GPa": {"r²SCAN+rVV10": 122, "r²SCAN": 123, "PBEsol": 111, "LDA": 116}, "sound_speed_along_c_km_per_s": {"r²SCAN+rVV10": 10.86, "r²SCAN": 10.85, "PBEsol": 10.47, "LDA": 10.61}, "gap_eV": {"r²SCAN+rVV10": 3.21, "r²SCAN": 3.21, "PBEsol": 2.55, "LDA": 2.81, "HSE06": 3.96}, "lattice_constants_A": {"r²SCAN+rVV10": [3.126, 4.937], "r²SCAN": [3.129, 4.945], "PBEsol": [3.135, 4.945], "LDA": [3.111, 4.907]}, "what_explains_them_in_r²SCAN+rVV10": {"c_over_a": 1.58, "mean_u": 0.3843, "least_and_most_buckling_of_a_column_A": [0.36, 0.68], "volume_per_cation_site_A3": 20.89, "density_g_per_cm3": 3.219, "by_element": {"Al": {"coordination": 4.0, "bond_A": 1.895, "bader_charge_e": 2.5, "born_charge_11_33_e": [2.55, 2.71], "shift_against_N_pm_per_MV_per_cm": 0.23, "shift_against_N_pm_per_percent_of_strain": 1.02}, "Si": {"coordination": 3.9, "bond_A": 1.771, "bader_charge_e": 3.15, "born_charge_11_33_e": [3.09, 3.16], "shift_against_N_pm_per_MV_per_cm": 0.16, "shift_against_N_pm_per_percent_of_strain": 0.77}, "N": {"coordination": 3.9, "bond_A": 1.884, "bader_charge_e": -2.49, "born_charge_11_33_e": [-2.53, -2.68]}}, "mean_stress_in_the_plane_GPa": 4.6, "vacancies'_and_guest_anions'_sites": [{"what": "cation vacancy", "bonded_sites": ["N", "N", "N", "N"], "nearest_dopant_A": 3.1}], "effective_polar_frequency_11_33_per_cm": [654, 602], "ions'_part_of_the_permittivity_33": {"linear": 5.11, "between fields of ±1 MV/cm": 5.11}, "with_the_ions_clamped": {"e33_C_per_m2": -0.38, "C33_GPa": 461}, "ions'_part_of_e33_C_per_m2": {"linear": 2.08, "between strains of ±0.5%": 2.08}}}}, "changes": {"from": "AlN with Si on 6.25% of the cation sites and compensating vacancies on 2.08% of the cation sites, as a (0001) film at 0% biaxial strain", "the wurtzite phase's static permittivity along c": {"r²SCAN+rVV10": 0.2, "r²SCAN": 0.19, "PBEsol": 0.23, "LDA": 0.23, "methods_agree_on_the_sign": "yes"}, "the wurtzite phase's e33, in C/m²": {"r²SCAN+rVV10": 0.19, "r²SCAN": 0.19, "PBEsol": 0.2, "LDA": 0.2, "methods_agree_on_the_sign": "yes"}, "the wurtzite phase's d33 with its plane clamped, in pm/V": {"r²SCAN+rVV10": 0.89, "r²SCAN": 0.85, "PBEsol": 1.05, "LDA": 1.04, "methods_agree_on_the_sign": "yes"}, "the wurtzite phase's thickness coupling kt², in %": {"r²SCAN+rVV10": 2.2, "r²SCAN": 2.0, "PBEsol": 2.5, "LDA": 2.5, "methods_agree_on_the_sign": "yes"}, "the wurtzite phase's C33, in GPa": {"r²SCAN+rVV10": -29, "r²SCAN": -28, "PBEsol": -28, "LDA": -30, "methods_agree_on_the_sign": "yes"}}, "r²SCAN+rVV10_structure_of_the_wurtzite_phase": {"cell_A": [[9.377, 0.0, 0.0], [0.0, 10.828, 0.0], [0.0, 0.0, 9.875]], "fractional_positions": {"Al": "0.0000 0.9998 0.0001; 0.1663 0.2499 0.0016; 0.9984 0.1679 0.2518; 0.1669 0.4177 0.2536; 0.0009 0.0015 0.5015; 0.1651 0.2515 0.4994; 0.9993 0.1665 0.7505; 0.1656 0.4157 0.7498; 0.9991 0.4992 0.0001; 0.1666 0.7498 0.9996; 0.9997 0.6650 0.2501; 0.1682 0.9177 0.2496; 0.9966 0.4987 0.4993; 0.1684 0.7476 0.5002; 0.9987 0.6658 0.7494; 0.1658 0.9149 0.7494; 0.3333 0.9998 0.0002; 0.4997 0.2482 0.9995; 0.3359 0.1673 0.2510; 0.5005 0.4189 0.2556; 0.5036 0.2541 0.4998; 0.3323 0.1696 0.7496; 0.3308 0.4994 0.9997; 0.5010 0.7496 0.9979; 0.3336 0.6641 0.2501; 0.5003 0.9165 0.2507; 0.3391 0.4963 0.4989; 0.5000 0.7475 0.4978; 0.3358 0.6656 0.7500; 0.5018 0.9152 0.7484; 0.6666 0.0000 0.0002; 0.8334 0.2510 0.0006; 0.6670 0.1682 0.2510; 0.8325 0.4197 0.2576; 0.6677 0.0012 0.5000; 0.8338 0.2541 0.4987; 0.6687 0.1681 0.7506; 0.8292 0.4168 0.7456; 0.6672 0.5021 0.9907; 0.8317 0.7493 0.9979; 0.8321 0.9157 0.2519; 0.8314 0.7485 0.4972; 0.6646 0.6624 0.7468; 0.8324 0.9150 0.7491", "Si": "0.3332 0.0003 0.5016; 0.5026 0.4180 0.7522; 0.6660 0.6682 0.2533", "N": "0.9999 0.9982 0.1931; 0.1681 0.2494 0.1946; 0.0020 0.1641 0.4429; 0.1679 0.4183 0.4456; 0.0005 0.9985 0.6930; 0.1665 0.2494 0.6916; 0.0004 0.1660 0.9430; 0.1659 0.4156 0.9413; 0.0012 0.5009 0.1908; 0.1673 0.7514 0.1927; 0.0013 0.6694 0.4412; 0.1775 0.9205 0.4461; 0.0003 0.5005 0.6933; 0.1682 0.7483 0.6920; 0.9997 0.6675 0.9421; 0.1678 0.9167 0.9406; 0.3347 0.9996 0.1913; 0.5013 0.2505 0.1894; 0.3335 0.1549 0.4473; 0.4819 0.4053 0.4351; 0.3341 0.0008 0.6825; 0.4999 0.2590 0.6969; 0.3326 0.1651 0.9403; 0.4954 0.4140 0.9357; 0.3330 0.5006 0.1890; 0.5067 0.7468 0.1920; 0.3334 0.6656 0.4419; 0.4883 0.9227 0.4457; 0.3429 0.4947 0.6972; 0.4999 0.7499 0.6894; 0.3337 0.6667 0.9417; 0.4988 0.9169 0.9404; 0.6660 0.9991 0.1935; 0.8319 0.2508 0.1913; 0.6664 0.1655 0.4432; 0.8488 0.4098 0.4388; 0.6655 0.0008 0.6918; 0.8338 0.2486 0.6925; 0.6665 0.1660 0.9417; 0.8345 0.4159 0.9423; 0.6653 0.5123 0.1903; 0.8252 0.7456 0.1917; 0.6650 0.6914 0.4228; 0.8361 0.9185 0.4432; 0.6556 0.4947 0.7190; 0.8312 0.7480 0.6900; 0.6659 0.6702 0.9397; 0.8332 0.9165 0.9421"}}, "run_times": ["one phase's search with PET-MAD, and its r²SCAN+rVV10 relaxations in our DFT code, 2 runs (95 atoms): 412 to 683 s each on 8 vCPUs (AMD EPYC).", "one phase's r²SCAN+rVV10 relaxations in our DFT code as a clamped film, with starts and steps from PET-MAD (95 atoms): 171 s on 8 vCPUs (Intel Xeon).", "r²SCAN+rVV10 relaxations and responses to fields and strains, for 1 phase, in our DFT code (95 atoms): 1,088 s on 16 vCPUs (Intel Xeon).", "the phases relaxed again in r²SCAN, in our DFT code, with steps from PET-MAD (95 atoms): 183 s on 8 vCPUs (Intel Xeon).", "r²SCAN relaxations and responses to fields and strains, for 1 phase, in our DFT code (95 atoms): 470 s on 16 vCPUs (AMD EPYC).", "the phases relaxed again in PBEsol, in our DFT code, with steps from PET-MAD (95 atoms): 64 s on 8 vCPUs (Intel Xeon).", "PBEsol relaxations and responses to fields and strains, for 1 phase, in our DFT code (95 atoms): 375 s on 16 vCPUs (AMD EPYC).", "the phases relaxed again in LDA, in our DFT code, with steps from PET-MAD (95 atoms): 46 s on 8 vCPUs (Intel Xeon).", "LDA relaxations and responses to fields and strains, for 1 phase, in our DFT code (95 atoms): 793 s on 16 vCPUs (Intel Xeon).", "HSE06 single points in our DFT code, with a search for lower electronic states (95 atoms): 203 s on 16 vCPUs (Intel Xeon)."]}